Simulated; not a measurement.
{"formula": "MnIrGe", "space_group": "Pnma", "property": "magnetocrystalline anisotropy and orbital moments", "method": {"name": "r²SCAN with spin–orbit coupling, in the projected form, by second variation, summed by tetrahedra, without the spins' canting", "program": "dft", "known_error": "On 20 ferromagnetic metals in our tests, given their measured structures and orders, it had the measured easy direction for 16 and the anisotropy constant within a factor of two for 10, but another order can reverse its sign. r²SCAN has no unique form for spins that can tilt. On 60 random magnets with small cells, in the DFT code but with smearing, older PAW data and coarser k-meshes, the spin–orbit part in its multicollinear form, which we trust less, differed from the projected form's by a median of 21%, and had the other sign for 6."}, "notes": ["The anisotropy field is 2K/M, the magnetic hardness is √(K/μ₀M²), and the bound on the energy product is for a coercivity as large as that field.", "With so heavy an element, second variation can be a third off a self-consistent result.", "The anisotropy is for 0 K, and includes the dipolar energy. We haven't tested the orbital moments against measurements.", "The remaining notes are on the crystal's structure and ground state.", "r²SCAN can give a metal moments that are too large, or that the real one lacks, and can choose the wrong order.", "r²SCAN's large moments on Mn made several metals' volumes over 5% too large in our tests."], "structure": {"cell": {"a": 6.244, "b": 3.979, "c": 7.35}, "sites": [["Mn", "4c", 0.0291, 0.25, 0.1821], ["Ir", "4c", 0.1651, 0.25, 0.5565], ["Ge", "4c", 0.274, 0.25, 0.8728]], "relaxed_in": "r²SCAN", "starting_structure": "a calculated one from the Materials Project"}, "values": {"anisotropy_constant_MJ_per_m3": 1.54, "anisotropy_energy_meV_per_magnetic_atom": 0.44, "easy_axis": "c", "hard_axis": "b", "direction_is_clear_of_the_k_point_error": true, "anisotropy_field_T": 3.8, "magnetic_hardness_parameter": 1.36, "bound_on_the_energy_product_kJ_per_m3": 209, "spin_magnetisation_T": 1.03, "orbital_moments_μB": {"spins along c": {"Mn": 0.045, "Ir": 0.021, "Ge": -0.008}, "spins along a": {"Mn": 0.043, "Ir": -0.001, "Ge": 0.003}}}, "ground_state": {"method": "r²SCAN", "program": "dft", "energy_above_hull_meV_per_atom": 7, "magnetic_order": "ferromagnetic"}, "notes_on_the_results": {"notes": ["Spin–orbit coupling is added to the collinear state by second variation. In r²SCAN the spin moments within atomic spheres are Mn 3.97, Ir 0.15, Ge −0.05 μB.", "The easiest direction is c. Spins along a cost 0.44 meV per magnetic atom more, and along b, the hardest, 1.76. The barrier between the first two is K = 1.54 MJ/m³, to within about 0.08 from the k-points and how they are summed.", "In meV per magnetic atom, the energy along a less that along c is made of +0.44 from spin–orbit coupling in second variation with smearing, +0.01 from removing the smearing and −0.01 from the dipolar fields between the atoms (without a sample's shape). Half the change in each element's spin–orbit energy is Mn −0.09, Ir +0.71, Ge −0.10. That splits what two elements cause together equally between them, and would add up to the first part if second order were exact.", "Orbital moments are means over a site's atoms, projected on orthogonalised (Löwdin) atomic orbitals, in second variation, and positive where parallel to the atom's spin.", "The dipolar part is summed over the spin density of the run without spin–orbit coupling. It leaves out each atom's field on itself, taking an atom to be all the points that lie nearest to it.", "In its projected form, r²SCAN sees the spin density only along the direction that is being tested, so a tilt of the spins away from that direction has no exchange field. Symmetry lets the spins cant when they lie along some of these directions. The projected form leaves out the energy of that canting, which can exceed the whole anisotropy, and reverse its sign.", "The finest k-mesh has 6,750 points. The directions' energies are summed on it by tetrahedra, which have no smearing but converge more slowly with the k-mesh. The density, the spin and orbital moments and the elements' shares have a Gaussian smearing of 0.1 eV. The PAW data and the cutoff, of 627 eV, are the defaults of the DFT code.", "The remaining notes are on the crystal's structure and ground state.", "The crystal lies 7 meV per atom above another structure of this formula, one built by analogy with a form of MnRhGe, in space group Ima2."]}, "run_times": {"this_property": ["r²SCAN single point (12 atoms, 250 k-points, spin-polarised): 70 s on 8 vCPUs (Intel Xeon).", "NumPy and SciPy, dipolar sum over the spin density: 5 s on 8 vCPUs (Intel Xeon).", "r²SCAN single point with force-theorem magnetic anisotropy, continued from the converged state, 2 runs (12 atoms, 250 k-points, spin-polarised): 6.6 min (2,000-point k-mesh for the non-self-consistent bands) and 13 min (6,750-point k-mesh for the non-self-consistent bands) on 8 vCPUs (Intel Xeon).", "Together these used 2.8 vCPU-hours."]}}